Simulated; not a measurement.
{"formula": "KNpF4", "space_group": "Cmmm", "property": "refractive index and optical absorption", "method": {"name": "r²SCAN by independent particles, moved to HSE06's gap, without excitons, local fields, phonons or spin–orbit coupling", "program": "dft", "known_error": "We have no test on magnets, and in our tests on 54 other crystals with direct gaps over 1.2 eV, it missed the refractive index measured below the gap by 3% on average."}, "notes": ["Spin–orbit coupling, which is left out, splits a partly filled f shell, and may change the gap and this spectrum markedly.", "The onsets share the error of HSE06's gap. We have no test on such magnets, and in our tests on four magnetic dioxides of actinides HSE06 missed the measured gap by 0.3 eV on average.", "The remaining notes are on the crystal's structure and ground state.", "A partly filled 5f shell has several states in r²SCAN, and a calculation can end in one that is up to 0.1 eV per atom above the lowest, with another gap and another ranking of the magnetic orders.", "The ground state's moments on neptunium are the spins alone, without the orbital moments that spin–orbit coupling brings. The real moments on neptunium, and their order, may be quite different, or they may vanish.", "r²SCAN puts the filled 5f levels of neptunium too high and the empty ones too low, so the real gap may be much wider than r²SCAN's, as it was by 1.5 to 2 eV in our tests of three dioxides.", "With spin–orbit coupling a gap in r²SCAN is usually too narrow, so it needn't be nearer the real one than the gap without.", "r²SCAN can choose the wrong magnetic order, or give one to a crystal that really has none."], "caution": "Some of these results are doubtful; see the notes after them.", "structure": {"cell": {"a": 5.676, "b": 5.754, "c": 6.16}, "sites": [["K", "2a", 0, 0, 0], ["Np", "2c", 0.5, 0, 0.5], ["F", "8m", 0.25, 0.25, 0.2852]], "relaxed_in": "r²SCAN", "starting_structure": "a calculated one from the Alexandria database"}, "values": {"refractive_index_at_long_wavelengths": 1.54, "electronic_permittivity": 2.36, "refractive_index_at_589_nm": 1.55, "refractive_index_at_589_nm_by_polarisation": {"along a": 1.55, "along b": 1.57, "along c": 1.53}, "birefringence_at_long_wavelengths": 0.038, "birefringence_at_589_nm": 0.045, "abbe_number": 50, "onset_of_direct_absorption_at_1_per_μm_eV": 4.31, "onset_above_band_gap_eV": 0.79, "onset_of_direct_absorption_at_10_per_μm_eV": 5.23, "direct_absorption_at_589_nm_per_μm": 0, "efficiency_of_an_ideal_solar_cell_0.5_μm_thick_by_direct_absorption_percent": 0.1}, "ground_state": {"method": "r²SCAN", "program": "dft", "energy_above_hull_meV_per_atom": 0, "magnetic_order": "antiferromagnetic"}, "notes_on_the_results": {"notes": ["Every transition is moved up by 1.84 eV, which makes the least direct gap 3.52 eV, as in HSE06. That is also its band gap.", "The transition across r²SCAN's least direct gap is forbidden or nearly so: its Kane energy 2|p|²/m is under 0.01 eV. No transition at that point up to 3.0 eV higher has a mean Kane energy of 1 eV.", "Direct absorption that is under 1 per μm, but can still matter in a thick piece, begins at the least direct gap of 3.52 eV.", "Some polarisation reaches 1 per μm at 4.27 eV, and at 4.56 eV all of them do, a spread of 0.29 eV. By axis, it is first reached at 4.39 eV along a, 4.27 eV along b and 4.56 eV along c.", "Up to 11 eV, the mean ε₂, smoothed by 0.1 eV, has 5 peaks, of which the lowest in energy and the most prominent are 0.31 at 4.5 eV, 0.72 at 5.4 eV, 0.43 at 8.3 eV and 0.56 at 9.4 eV.", "The shift exceeds the gap that it corrects, so the strength of the absorption near the edge is uncertain. Where that absorption is strong, the index is uncertain too, even at long wavelengths. In a magnet one shift for all transitions is crude, and those within an ion's own shell, which colour many such crystals, are missing. With Np, spin–orbit coupling could lower the edge by anything from almost nothing to about 1.2 eV, and no value from this spectrum is corrected for that. If p, d or f levels of Np form a band edge, spin–orbit coupling mixes them, which can brighten a weak or forbidden transition, though not one that parity forbids, and can shrink the spread between polarisations. r²SCAN misplaces the f levels of Np, so the transitions from or to them are unreliable."]}, "run_times": {"this_property": ["HSE06 single point with band energies, 2 runs (12 atoms, 36 k-points, bands at 7 k-points, spin-polarised): 2.0 to 4.1 min each on 16 vCPUs.", "PBEsol+U single point, 2 runs (12 atoms, 3×3×3 k-mesh, spin-polarised): 11 to 18 s each on 4 vCPUs (Intel Xeon).", "PBEsol+U search for the lowest filling of the orbitals (12 atoms, 3×3×3 k-mesh, spin-polarised, light settings): 52 s on 4 vCPUs (Intel Xeon).", "r²SCAN single point with independent-particle optics, 2 runs (12 atoms, 200 k-points, spin-polarised): 83 s (1 k-point for the optics, 43 empty bands) and 18 min (66 empty bands, k·p interpolation between the k-points) on 4 vCPUs (Intel Xeon).", "Together these used 3.0 vCPU-hours."]}}